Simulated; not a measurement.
{"formula": "MgRh", "space_group": "Pm-3m", "property": "optical response and colour of a metal", "method": {"name": "r²SCAN", "program": "dft", "known_error": "In our tests on 21 metals, its reflectance near 633 nm missed the measured one by 4 percentage points in the median, but by 19 to 28 in copper, TiN and AuAl₂, and in an earlier test by 38 in VN."}, "notes": ["The spectrum is that of independent particles, without local fields or spin–orbit coupling. The free electrons' damping isn't calculated, but taken as 0.1 eV. The transitions between bands are smeared by 0.1 eV, and their lifetimes, which would smooth peaks and dips, are left out.", "A reflectance is a flat surface's at normal incidence, and the colour is that of its mirror reflection in daylight. They and ε are means over polarisations. The film is free-standing and has that mean ε, and the sunlight is AM1.5G. The sphere is far smaller than the wavelength, and a value for a range is a mean over photon energy.", "The lowest plasmon is taken as the first energy at which ε₁ rises through zero with an ε₂ under 2, or under 5 if that zero is sharp. The strongest peak of energy loss can lie far higher. Over 8 eV ε₁ often grazes zero, so the plasmon can be many eV wide, and another zero could have counted. Its energy hasn't been tested against measurement."], "structure": {"cell": {"a": 3.09}, "sites": [["Mg", "1a", 0, 0, 0], ["Rh", "1b", 0.5, 0.5, 0.5]], "relaxed_in": "r²SCAN", "starting_structure": "a measured one from the Crystallography Open Database"}, "values": {"unscreened_plasma_energy_of_free_electrons_eV": 7.2, "lowest_plasmon_eV": 15.33, "interband_onset_eV": null, "reflectance_percent": {"450 nm": 50, "550 nm": 53, "633 nm": 55, "650 nm": 56}, "permittivity_at_633_nm": {"ε1": -4.9, "ε2": 10}, "interband_ε2": {"0.5 eV": 33, "0.75 eV": 20, "1 eV": 11, "1.25 eV": 8.2, "1.5 eV": 8.2, "2 eV": 9.6, "3 eV": 8.5, "5 eV": 6.0}, "plasmonic_quality_−ε1/ε2_at_633_nm": 0.49, "colour_CIELAB": {"L*": 78, "a*": 1, "b*": 3, "C*": 3}, "sunlight_absorbed_by_an_opaque_piece_percent": 31, "daylight_through_a_10_nm_film_percent": 38, "absorption_of_a_small_sphere_in_water_um2_per_um3": {"400 to 700 nm": 27, "700 to 1350 nm": 5.1}, "mean_interband_ε2_from_800_to_2500_nm": 14}, "ground_state": {"method": "r²SCAN", "program": "dft", "energy_above_hull_meV_per_atom": 0, "magnetic_order": "none"}, "notes_on_the_results": {"notes": ["The mean ε₁ first rises through zero at 4.51 eV, but with an ε₂ of 4.5 that is too damped to count as a plasmon. With such a loss a zero counts only if its width is under a fifth of its energy, and this one's is 1.50 eV. The lowest zero that is sharp, or has little loss, is the plasmon at 15.33 eV.", "Up to 8 eV, the mean ε₂ of the transitions between bands has local peaks of 38 at 0.4 eV, 10 at 2.2 eV and 6.2 at 5.1 eV. It is already over 1 at 0.3 eV, the lowest energy that is looked at, so no onset is given. A clear window, in which it stays under 1 just above the plasmon, is looked for only where the plasmon lies under 5 eV.", "Between 0.5 and 5 eV, a small sphere of it in water absorbs with its most prominent peak at 4.28 eV, where its cross-section for each volume is 83 μm² per μm³ and ε is −1.5 + 4.7i. The sphere's plasmon needs ε₁ near −3.5 and a small ε₂."]}, "run_times": {"this_property": ["r²SCAN single point with independent-particle optics (2 atoms, 2,048 k-points, 15 empty bands): 17 s on 4 vCPUs (Intel Xeon)."]}}